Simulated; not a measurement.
{"material": "amorphous Si₆₅Sr₃₅ oxynitride with 36% N", "family": "silicate glasses and oxynitrides", "design": {"base": "Si", "second": "Sr", "second_percent": 35, "third": null, "third_percent": 0, "fourth": null, "fourth_percent": 0, "nitrogen": 36}, "nominal_atomic_percent": {"N": 20.99, "O": 37.31, "Si": 27.1, "Sr": 14.59}, "method": "One cell of this glass, which learned potentials quenched from the melt and DFT then relaxed. One cell's values scatter about the glass's. Springs kept the hot anions from pairing. So fast a quench leaves more disorder than a real glass has, and the composition may really crystallise or unmix. VASP then calculated the cells in r²SCAN+rVV10 at one k-point, without spin. A cell counts as relaxed if no force is over 0.15 eV/Å. A learned potential proposes how the ions follow a strain or a field, and directions in which it slides are pinned. That can leave one cell's modulus a fifth too high. The moduli are Voigt's averages, an upper bound. Neighbours are counted within 1.32 times the cation's usual distance to its three nearest anions, and their means are over the cations. The mean bond length averages each kind of bond's median. The formation energy is from the elements' crystals and molecules, whose runs had their own cutoff and k-meshes, with no correction. The electrons' responses are plain r²SCAN's. The spectrum is of independent electrons on a finer mesh, with the empty bands raised by HSE06's shift. Tauc's line is fitted where α is 30,000 to 200,000 per cm, and no gap is given where it ends well below the cells' lowest transitions. The index is at 633 nm, from ε∞ in a finite field, with that spectrum's dispersion.", "check_against_measurements": {"summary": "Against measurements on dense films and bulk glasses of oxides and oxynitrides, this method's mean error, and its root-mean-square error in a change, were: density 1% low and 5% (45 cases); Young's modulus 18% low and 21% (29 cases); index 1% high and 3% (34 cases); dielectric constant κ 3% low and 37% (76 cases); Tauc gap 13% low and 23% (31 cases, and 1 with no value). Over amorphous materials of all sorts, they were 1% high and 2% for 50 bond lengths, and 1% high and 13% for 53 coordination numbers. No formation energy or thermal conductivity was compared.", "properties": {"density": {"bar": "met", "least_change_taken_as_resolved": "12%"}, "Young's modulus": {"bar": "missed, with an error in a change of 21% (23% among films), against a bar of 11% and 64% for predicting no change", "least_change_taken_as_resolved": "26%"}, "refractive index": {"bar": "missed, with an error in a change of 4.1% among films, against a bar of 3.5% and 19% for predicting no change", "least_change_taken_as_resolved": "7%"}, "dielectric constant κ": {"bar": "missed, with an error in a change of 37% (45% among films), against a bar of 15% and 90% for predicting no change", "least_change_taken_as_resolved": "45%"}, "Tauc gap": {"bar": "missed, with an error in a change of 23%, against a bar of 9% and 39% for predicting no change", "least_change_taken_as_resolved": "26%"}, "mean bond length": {"bar": "missed, with an error in a change of 2.7% among films, against a bar of 2% and 22% for predicting no change", "least_change_taken_as_resolved": "4%"}, "mean coordination number": {"bar": "missed, with an error in a change of 13% (15% among films), against a bar of 10% and 69% for predicting no change", "least_change_taken_as_resolved": "17%"}}}, "atoms_in_the_cell": {"N": 22, "O": 38, "Si": 28, "Sr": 15}, "density_g_per_cm3": 3.519, "youngs_modulus_gpa": 104.125, "mean_coordination": 5.023, "mean_bond_length_angstrom": 2.134, "formation_energy_ev_per_atom": -2.424, "static_dielectric_constant": 9.281, "refractive_index": 1.768, "tauc_gap_ev": 4.966, "bulk_modulus_gpa": 83.861, "shear_modulus_gpa": 40.263, "electronic_dielectric_constant": 3.056, "hse06_gap_between_levels_at_gamma_ev": 4.294, "failures": [], "structure_from_the_learned_potential": {"cubic_cell_side_angstrom": 11.266, "positions_angstrom": {"N": [[10.997, 8.202, 2.661], [2.218, 8.533, 1.279], [9.458, 7.453, 9.134], [7.805, 7.478, 6.883], [6.165, 10.034, 2.318], [0.377, 7.039, 7.108], [5.718, 0.125, 9.004], [9.01, 2.91, 6.952], [2.927, 6.376, 6.193], [8.936, 10.951, 2.216], [6.494, 3.455, 5.473], [9.926, 9.191, 0.229], [10.487, 5.319, 2.6], [4.847, 1.152, 4.866], [9.456, 6.815, 0.627], [2.355, 5.636, 0.644], [7.493, 10.51, 11.038], [9.895, 0.615, 5.662], [7.184, 0.834, 6.416], [3.613, 9.059, 5.255], [8.472, 0.826, 8.968], [2.949, 2.893, 6.02]], "O": [[3.895, 3.692, 1.511], [0.539, 2.011, 1.375], [10.312, 4.356, 10.995], [6.045, 1.872, 0.035], [0.82, 4.655, 6.281], [4.747, 10.861, 0.193], [3.396, 7.622, 10.429], [2.57, 1.801, 3.498], [0.367, 2.273, 7.04], [9.664, 7.013, 4.703], [0.865, 9.382, 5.841], [8.593, 5.137, 6.109], [1.788, 9.903, 3.513], [8.261, 8.398, 2.506], [0.955, 6.396, 4.332], [3.447, 8.539, 7.904], [0.826, 9.455, 8.496], [4.483, 6.101, 2.553], [7.833, 10.147, 4.586], [6.971, 3.014, 8.157], [2.326, 0.236, 5.55], [1.131, 0.665, 10.385], [5.729, 8.366, 0.197], [7.104, 6.317, 4.323], [5.77, 7.151, 9.071], [6.374, 5.225, 7.394], [9.907, 9.247, 7.153], [7.618, 9.535, 8.433], [5.287, 7.439, 6.461], [5.073, 5.823, 0.048], [0.573, 10.67, 1.485], [8.281, 4.436, 1.402], [10.728, 2.895, 4.572], [7.566, 1.433, 4.07], [2.081, 3.84, 8.438], [3.728, 1.615, 9.999], [9.978, 0.613, 11.238], [0.626, 7.322, 10.589]], "Si": [[0.223, 8.71, 7.2], [1.638, 3.372, 6.93], [6.332, 1.815, 5.196], [10.193, 7.72, 10.579], [1.039, 9.242, 2.183], [1.271, 6.222, 5.939], [10.809, 6.687, 3.54], [8.33, 0.347, 5.176], [3.659, 7.877, 6.457], [2.201, 9.928, 5.125], [3.907, 5.274, 1.246], [8.76, 8.421, 7.979], [6.338, 6.832, 7.547], [7.466, 4.011, 6.756], [5.126, 0.912, 10.394], [9.051, 10.637, 0.577], [9.64, 8.221, 1.623], [2.019, 7.234, 0.283], [3.197, 1.57, 4.981], [10.301, 2.236, 5.995], [8.253, 6.612, 5.412], [9.755, 5.159, 1.039], [0.302, 0.689, 0.483], [5.0, 7.251, 10.507], [7.759, 9.987, 2.921], [6.096, 9.974, 0.646], [7.323, 10.896, 9.341], [7.953, 1.733, 7.689]], "Sr": [[2.249, 6.408, 8.691], [4.838, 5.224, 4.924], [1.941, 3.132, 10.836], [4.746, 1.492, 2.206], [2.785, 10.123, 9.721], [10.834, 0.218, 8.409], [0.114, 0.649, 3.589], [8.613, 3.782, 3.751], [1.284, 3.879, 3.046], [4.129, 8.553, 2.889], [10.2, 5.23, 8.157], [5.624, 10.148, 6.62], [8.32, 2.57, 10.994], [6.938, 6.435, 1.824], [4.553, 2.683, 7.958]]}}, "structure_relaxed_by_dft": {"cubic_cell_side_angstrom": 11.249, "positions_angstrom": {"N": [[10.962, 8.208, 2.652], [2.2, 8.529, 1.258], [9.421, 7.408, 9.113], [7.784, 7.482, 6.854], [6.143, 10.021, 2.319], [0.365, 7.019, 7.104], [5.714, 0.126, 8.974], [9.015, 2.905, 6.944], [2.924, 6.36, 6.188], [8.946, 10.848, 2.224], [6.47, 3.448, 5.49], [9.902, 9.18, 0.198], [10.502, 5.321, 2.579], [4.845, 1.135, 4.856], [9.423, 6.811, 0.626], [2.345, 5.615, 0.671], [7.471, 10.5, 11.027], [9.889, 0.613, 5.643], [7.185, 0.838, 6.402], [3.613, 9.053, 5.25], [8.487, 0.794, 8.945], [2.955, 2.894, 6.006]], "O": [[3.914, 3.679, 1.528], [0.528, 2.038, 1.383], [10.306, 4.381, 10.946], [6.025, 1.875, 0.018], [0.81, 4.647, 6.256], [4.733, 10.846, 0.183], [3.377, 7.597, 10.419], [2.571, 1.791, 3.484], [0.38, 2.267, 7.028], [9.656, 6.983, 4.688], [0.866, 9.374, 5.86], [8.587, 5.133, 6.131], [1.775, 9.88, 3.511], [8.219, 8.349, 2.512], [0.967, 6.408, 4.32], [3.442, 8.526, 7.901], [0.811, 9.429, 8.518], [4.489, 6.097, 2.547], [7.799, 10.12, 4.593], [6.994, 3.011, 8.161], [2.313, 0.244, 5.541], [1.111, 0.69, 10.37], [5.708, 8.35, 0.2], [7.109, 6.271, 4.316], [5.758, 7.138, 9.057], [6.364, 5.219, 7.397], [9.889, 9.236, 7.159], [7.585, 9.5, 8.43], [5.277, 7.428, 6.442], [5.058, 5.799, 0.035], [0.572, 10.677, 1.479], [8.287, 4.413, 1.401], [10.73, 2.899, 4.56], [7.564, 1.442, 4.053], [2.077, 3.855, 8.42], [3.712, 1.619, 9.951], [9.935, 0.647, 0.0], [0.611, 7.281, 10.565]], "Si": [[0.22, 8.687, 7.21], [1.639, 3.374, 6.907], [6.327, 1.811, 5.187], [10.164, 7.698, 10.556], [1.021, 9.236, 2.168], [1.266, 6.217, 5.931], [10.805, 6.69, 3.52], [8.323, 0.342, 5.161], [3.649, 7.865, 6.447], [2.195, 9.913, 5.125], [3.903, 5.261, 1.247], [8.736, 8.401, 7.966], [6.327, 6.833, 7.531], [7.461, 4.003, 6.759], [5.109, 0.911, 10.353], [9.028, 10.62, 0.57], [9.603, 8.231, 1.613], [1.996, 7.207, 0.288], [3.2, 1.568, 4.972], [10.295, 2.231, 5.978], [8.251, 6.602, 5.412], [9.752, 5.161, 1.033], [0.279, 0.718, 0.489], [4.98, 7.239, 10.488], [7.731, 9.939, 2.931], [6.082, 9.955, 0.645], [7.314, 10.875, 9.324], [7.967, 1.715, 7.678]], "Sr": [[2.254, 6.391, 8.672], [4.831, 5.226, 4.905], [1.965, 3.123, 10.818], [4.747, 1.458, 2.19], [2.754, 10.079, 9.758], [10.853, 0.228, 8.392], [0.149, 0.668, 3.59], [8.632, 3.837, 3.772], [1.327, 3.906, 3.035], [4.104, 8.548, 2.882], [10.213, 5.178, 8.208], [5.604, 10.149, 6.613], [8.276, 2.61, 10.922], [6.929, 6.406, 1.805], [4.562, 2.76, 7.954]]}}, "run_times": ["melt and quench on the learned potential PET-MAD-S 1.6 (with VASP's single points, to correct its pressure), 6 runs (96 to 103 atoms): 5,658 to 7,121 s each on 4 vCPUs (AMD EPYC).", "r²SCAN+rVV10 relaxation in VASP, 6 runs (96 to 103 atoms): 262 to 3,908 s each on 16 vCPUs (AMD EPYC, Intel Xeon).", "r²SCAN response to a field in VASP, 4 runs (96 to 103 atoms): 824 to 1,722 s each on 16 vCPUs (AMD EPYC, Intel Xeon).", "r²SCAN+rVV10 force constants in VASP, 4 runs (96 to 103 atoms): 535 to 687 s each on 16 vCPUs (AMD EPYC).", "r²SCAN+rVV10 elastic constants in VASP, 6 runs (96 to 103 atoms): 642 to 1,320 s each on 16 vCPUs (AMD EPYC, Intel Xeon).", "HSE06 levels in VASP, 4 runs (96 to 103 atoms): 128 to 265 s each on 16 vCPUs (AMD EPYC, Intel Xeon).", "r²SCAN optical spectrum in VASP, 4 runs (96 to 103 atoms): 468 to 944 s each on 16 vCPUs (AMD EPYC)."]}